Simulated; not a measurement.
{"formula": "AlRhF6", "space_group": "R-3", "property": "orbital make-up of the electronic states", "method": {"name": "r²SCAN, with Löwdin's projections of the states", "program": "our DFT code", "known_error": "In our tests on 61 crystals, our DFT code and VASP agreed within 0.05 eV on a centre and 1 point on a share nine times in ten, but another choice of orbitals often changes a share by 10 to 60% of itself, and typically moves a centre by 0.1 eV, or by 0.3 for an early metal's d and 0.7 for a metal's p."}, "notes": ["Our DFT code projects the states on free atoms' orbitals, made orthogonal by Löwdin's method, and our own script averages over energy, so counts and shares are approximate.", "A shell's centre is the mean energy of the middle 80% of its filled states, over all its element's atoms, and its marks are the means around their 10% and 90% points. Its count includes its share of the bonds, so a formally empty shell has one too.", "What a shell has below the lowest energy that is counted, as in the 2s bands of N, O and F, is left out, so its count can be short.", "Energies are from the valence-band top, and states are counted down to −12 eV. A shell may have gaps between its marks, so its centre is a mean and needn't be a level. Weight in a distant band can pull a mark far out, and the centre too.", "The shares of the highest filled and the lowest empty state are means over any states that are degenerate with them. Those within 0.3 eV can differ, since a flatter band nearby can outweigh that state.", "The rest of the states lies in shells that aren't named, such as most elements' outer s, or in no orbital, as between the atoms. Most metals' empty p shells aren't projected on, so their neighbours' counts and shares take in part of that weight.", "The remaining notes are on the crystal's structure and ground state.", "In our tests on compounds of Rh, Ir, Pd, Pt or Au with oxygen or a halogen, the gap in r²SCAN was typically 30 to 50% narrower than HSE06's, which may itself be too wide."], "structure": {"cell": {"a": 4.847, "c": 13.091}, "sites": [["Al", "3a", 0, 0, 0], ["Rh", "3b", 0, 0, 0.5], ["F", "18f", 0.0182, 0.3725, 0.7459]], "relaxed_in": "r²SCAN", "starting_structure": "a calculated one from the Alexandria database"}, "values": {"filled_shells": {"Al 3p": {"electrons_per_atom": 0.5, "centre_eV": -5.87, "lower_mark_eV": -6.9, "upper_mark_eV": -3.1}, "Rh 4d": {"electrons_per_atom": 7.0, "centre_eV": -1.72, "lower_mark_eV": -6.3, "upper_mark_eV": -0.1}, "F 2p": {"electrons_per_atom": 5.6, "centre_eV": -4.42, "lower_mark_eV": -6.7, "upper_mark_eV": -2.7}}, "shares_within_0.3_eV_of_the_valence_band_top_percent": {"Rh 4d": 75, "F 2p": 24, "the rest": 1}, "shares_within_0.3_eV_of_the_conduction_band_bottom_percent": {"Rh 4d": 68, "F 2p": 25, "Al 3p": 1, "the rest": 6}, "shares_of_the_highest_filled_state_percent": {"Rh 4d": 69, "F 2p": 31, "the rest": 1}, "shares_of_the_lowest_empty_state_percent": {"Rh 4d": 68, "F 2p": 23, "the rest": 9}}, "ground_state": {"method": "r²SCAN", "program": "our DFT code", "energy_above_hull_meV_per_atom": 40, "magnetic_order": "none"}, "run_times": {"this_property": ["Our DFT code, r²SCAN single point with density of states (8 atoms, 7×7×7 k-mesh, 14×14×14 k-mesh for the density of states): 8 s on 16 vCPUs (AMD EPYC)."]}}